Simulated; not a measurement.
{"formula": "Pd2CrSe6", "space_group": "C2/m", "property": "magnetic moments under pressure", "method": {"name": "r²SCAN+rVV10, from cells of slightly less and more volume with the shape and atoms relaxed, at 0 K", "program": "dft", "known_error": "In our tests of r²SCAN on three strongly magnetic metals, the net moment's fall with pressure was within 12% of the measured one in two of them, but three times too small in YFe₂, and in 29 crystals whose d ln m/d ln V was 1 or more, another meta-GGA found no magnetic order in half, and typically differed by a factor of two in the rest."}, "notes": ["Its molecules, chains or layers are only weakly bound to one another, so the modulus, and any slope per GPa, is rough.", "The remaining notes are on the crystal's structure and ground state.", "Without a U, r²SCAN+rVV10 can turn an insulating sulfide or selenide with moments into a metal, as r²SCAN did GaV₄S₈ in our tests, though most such metals had no gap in HSE06 either.", "r²SCAN+rVV10 can give a metal moments that are too large, or that the real one lacks, and can choose the wrong order."], "caution": "Some of these results are doubtful; see the notes after them.", "structure": {"cell": {"a": 10.995, "b": 3.759, "c": 11.061, "beta": 122.23}, "sites": [["Pd", "4i", 0.3348, 0, 0.6694], ["Cr", "2a", 0, 0, 0], ["Se", "4i", 0.0996, 0, 0.4354], ["Se", "4i", 0.2395, 0, 0.2318], ["Se", "4i", 0.4278, 0, 0.0998]], "relaxed_in": "r²SCAN+rVV10", "starting_structure": "a calculated one from the Alexandria database"}, "values": {"log_moment_slope_with_log_volume": 0.34, "hydrostatic_bulk_modulus_GPa": 45.8}, "ground_state": {"method": "r²SCAN+rVV10", "program": "dft", "energy_above_hull_meV_per_atom": 44, "magnetic_order": "ferromagnetic", "kind_of_order_is_decided_in_this_method": false}, "notes_on_the_results": {"notes": ["With 2% less and more volume (steps of 0.02 in ln V), and the shape and atoms relaxed, in the same magnetic order, the pressure changes by +0.98 and −0.85 GPa, which is a bulk modulus of 45.8 GPa. Each 1% of volume changes a by 0.51%, b by 0.23% and c by 0.07%, and the angles too.", "The integral of the spin density's size, which is 0.42 μB per atom, changes by −0.67% when squeezed and by +0.70% when stretched, so d ln m/d ln V is 0.34. The net moment changes by −0.014 and +0.016 μB per formula unit.", "In this method a strain lowers the structure's energy, so it is mechanically unstable, and these results are for it with its symmetry kept.", "The remaining notes are on the crystal's structure and ground state.", "The magnetic order is undecided, since the lowest states are too close to rank with confidence."]}, "run_times": {"this_property": ["r²SCAN+rVV10 relaxation in a fixed cell, 9 runs (9 atoms, 540 k-points, spin-polarised): from 61 s (3 steps) to 2.2 min (4 steps) on 16 vCPUs (Intel Xeon), summing to 14 min."]}}